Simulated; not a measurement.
{"formula": "LiPdCd2", "space_group": "Fm-3m", "property": "relaxed structure and formation energy", "method": {"name": "r²SCAN", "program": "our DFT code", "known_error": "On alloys and other crystals with few anions or none in our tests, it missed measured formation enthalpies by 0.05 eV per atom and volumes by 1.5% on average. Its competing phases and elements may have used any of our builds. Put on one zero, their energies agreed within 0.13 meV per atom in nine of ten, but about one magnetic run in fifty ended in another state."}, "notes": ["A learned potential took the relaxation's first steps, and DFT finished it. No distortion of lower symmetry was looked for, except any that an order of spins or orbitals brings, so the crystal may be unstable against one.", "The hull is built from a list of measured and predicted phases of these elements, in the same method. Most of those were relaxed by a learned potential and then loosely by DFT, which in a few left the potential's cell as it was.", "In our tests the cohesive energies of 22 transition metals missed by 0.4 eV per atom on average, and a compound carries its elements' errors in proportion.", "The states at the Fermi level are averaged over about 0.1 eV.", "The formation energy is relative to bcc Li, fcc Pd (ferromagnetic in r²SCAN, unlike the real metal; the moments lower that metal by about 10 meV per Pd atom) and hcp Cd.", "Our list of phases has no other structure of this formula, so none was compared.", "The relaxed crystal is itself among the listed phases, one from the Materials Project."], "structure": {"cell": {"a": 6.485}, "sites": [["Li", "4a", 0, 0, 0], ["Pd", "4b", 0.5, 0.5, 0.5], ["Cd", "8c", 0.25, 0.25, 0.25]], "relaxed_in": "r²SCAN", "before_relaxation": {"source": "a calculated one from the Materials Project", "space_group": "Fm-3m", "cell": {"a": 6.497}, "sites": [["Li", "4a", 0, 0, 0], ["Pd", "4b", 0.5, 0.5, 0.5], ["Cd", "8c", 0.25, 0.25, 0.25]]}}, "values": {"formation_energy_eV_per_atom": -0.418, "energy_above_hull_meV_per_atom": 0, "cohesive_energy_eV_per_atom": 2.37, "band_gap_eV": 0.0, "states_at_fermi_level_per_eV_per_atom": 0.32, "unenhanced_sommerfeld_coefficient_mJ_per_K2_per_mol_of_atoms": 0.75, "density_g_per_cm3": 8.24, "volume_Å3_per_atom": 17.04, "magnetic_order": "none", "dimensions_of_bonding": 3, "is_polar": false, "nearest_neighbours_Å": {"Li–Cd": 2.81, "Pd–Cd": 2.81}, "neighbours": {"Li": "8 Cd at 2.81 Å and 6 Pd at 3.24 Å", "Pd": "8 Cd at 2.81 Å and 6 Li at 3.24 Å", "Cd": "4 Li at 2.81 Å, 4 Pd at 2.81 Å and 6 Cd at 3.24 Å"}, "lowest_mixture_of_other_formulas": [{"formula": "Li3Pd2Cd4", "space_group": "C2/m", "share_of_atoms": 0.562, "formation_energy_eV_per_atom": -0.389, "structure_is_from": "Alexandria"}, {"formula": "LiPdCd3", "space_group": "Cmcm", "share_of_atoms": 0.312, "formation_energy_eV_per_atom": -0.338, "structure_is_from": "Alexandria"}, {"formula": "PdCd", "space_group": "P4/mmm", "share_of_atoms": 0.125, "formation_energy_eV_per_atom": -0.46, "structure_is_from": "the Materials Project"}], "energy_above_that_mixture_meV_per_atom": -36}, "repeats": [{"of": "relaxation and ground state", "report": ["VASP relaxed LiPdCd₂ again in r²SCAN, from our DFT code's structure but with its own starting spins, with VASP's own PAW files and energies of the elements. Our DFT code's values are in brackets.", "It has space group Fm-3m, with a = 6.483 Å (6.485 Å).", "Formation energy: −0.421 eV per atom (−0.418).", "Volume: 17.03 Å³ per atom (17.04).", "Gap: 0.00 eV (0.00)."], "run_times": {"this_calculation": ["The learned potential PET-OMat, finite-difference Hessian to precondition DFT's relaxation (4 atoms): 6 s on 4 vCPUs (AMD EPYC)."]}}], "notes_on_the_results": {"notes": ["No lower state came from starting with parallel or opposed spins."]}, "run_times": {"relaxation_and_ground_state": ["The learned potential PET-MAD, first guess at the structure, which DFT may not use (4 atoms): 10 s on 4 vCPUs (AMD EPYC).", "Our DFT code, r²SCAN single point, 7 runs: from 3 s (4 atoms, 5×5×5 k-mesh, spin-polarised) to 14 s (8 atoms, 256 k-points, spin-polarised, light settings) on 4 vCPUs, summing to 50 s.", "Our DFT code, r²SCAN relaxation, 2 runs (4 atoms, 4 steps): 3 s (8×8×8 k-mesh) and 8 s (15×15×15 k-mesh) on 4 vCPUs (AMD EPYC).", "Our DFT code, r²SCAN single point with band energies (4 atoms, 9×9×9 k-mesh, bands at 108 k-points): 10 s on 4 vCPUs (Intel Xeon).", "Together these used 5.4 vCPU-minutes."]}}